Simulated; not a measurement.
{"formula": "LaPd4As2", "space_group": "Cmmm", "property": "optical response and colour of a metal", "method": {"name": "r²SCAN", "program": "dft", "known_error": "In our tests on 21 metals, its reflectance near 633 nm missed the measured one by 4 percentage points in the median, but by 19 to 28 in copper, TiN and AuAl₂, and in an earlier test by 38 in VN."}, "notes": ["The spectrum is that of independent particles, without local fields or spin–orbit coupling. The free electrons' damping isn't calculated, but taken as 0.1 eV. The transitions between bands are smeared by 0.1 eV, and their lifetimes, which would smooth peaks and dips, are left out.", "A reflectance is a flat surface's at normal incidence, and the colour is that of its mirror reflection in daylight. They and ε are means over polarisations. The film is free-standing and has that mean ε, and the sunlight is AM1.5G. The sphere is far smaller than the wavelength, and a value for a range is a mean over photon energy.", "r²SCAN misplaces the f levels of La, so the transitions from or to them are unreliable.", "The lowest plasmon is taken as the first energy at which ε₁ rises through zero with an ε₂ under 2, or under 5 if that zero is sharp. The strongest peak of energy loss can lie far higher. Over 8 eV ε₁ often grazes zero, so the plasmon can be many eV wide, and another zero could have counted. Its energy hasn't been tested against measurement."], "caution": "The crystal's structure or ground state is in some doubt; see the notes after the results.", "values": {"unscreened_plasma_energy_of_free_electrons_eV": 4.45, "least_unscreened_plasma_energy_over_polarisations_eV": 4.18, "polarisation_of_plasmon_and_onset": "none, as they are those of the mean ε", "lowest_plasmon_eV": 13.14, "interband_onset_eV": null, "reflectance_percent": {"450 nm": 47, "550 nm": 46, "633 nm": 50, "650 nm": 50}, "permittivity_at_633_nm": {"ε1": -0.02, "ε2": 16}, "interband_ε2": {"0.5 eV": 41, "0.75 eV": 33, "1 eV": 27, "1.25 eV": 20, "1.5 eV": 17, "2 eV": 15, "3 eV": 11, "5 eV": 7.0}, "plasmonic_quality_−ε1/ε2_at_633_nm": 0.0, "colour_CIELAB": {"L*": 75, "a*": 3, "b*": 0, "C*": 3}, "sunlight_absorbed_by_an_opaque_piece_percent": 45, "daylight_through_a_10_nm_film_percent": 31, "width_of_hyperbolic_range_eV": 0.0, "absorption_of_a_small_sphere_in_water_um2_per_um3": {"400 to 700 nm": 19, "700 to 1350 nm": 6.8}, "mean_interband_ε2_from_800_to_2500_nm": 27}, "structure": {"cell": {"a": 4.375, "b": 13.179, "c": 4.456}, "sites": [["La", "2a", 0, 0, 0], ["Pd", "4i", 0, 0.3207, 0], ["Pd", "4j", 0, 0.1821, 0.5], ["As", "4j", 0, 0.4015, 0.5]], "relaxed_in": "r²SCAN", "starting_structure": "a calculated one from the Alexandria database"}, "ground_state": {"method": "r²SCAN", "program": "dft", "energy_above_hull_meV_per_atom": 56, "magnetic_order": "none"}, "notes_on_the_results": {"notes": ["The free electrons' plasma energy is 4.45 eV (4.6 along a, 4.6 along b and 4.2 along c). The mean ε₁ first rises through zero at 1.75 eV, but with an ε₂ of 16 that is too damped to count as a plasmon. The lowest zero that is sharp, or has little loss, is the plasmon at 13.14 eV.", "The mean ε₂ of the transitions between bands is already over 1 at 0.3 eV, the lowest energy that is looked at, so no onset is given. A clear window, in which it stays under 1 just above the plasmon, is looked for only where the plasmon lies under 5 eV.", "At 633 nm, by axis, ε is −0.15 + 15i along a, −1.1 + 14i along b and 1.2 + 19i along c. Depending on the polarisation, it reflects 49% along a, 49% along b and 52% along c, a contrast of 3 points.", "The absorption of a small sphere of it in water has no strong, clear peak between 0.5 and 5 eV, but rises to 54 μm² per μm³ by 5 eV. The sphere's plasmon needs ε₁ near −3.5 and a small ε₂.", "From 5.62 eV to 7.21 eV, ε₁ is negative for one polarisation and positive for another, and that is the widest of several such stretches. But to count as hyperbolic it has to be larger in size than ε₂ in both, and no such range is 0.05 eV wide. Within that stretch it comes nearest at 6.72 eV, where ε is 1.4 + 6.1i along a, −1.5 + 5.9i along b and 0.69 + 6.4i along c.", "The remaining notes are on the crystal's structure and ground state.", "The crystal lies 56 meV per atom above another structure of this formula, one from Alexandria in space group P4_2/mnm."]}, "run_times": {"this_property": ["r²SCAN single point with independent-particle optics (7 atoms, 480 k-points, 240-point k-mesh for the optics, 128 bands, k·p interpolation between the k-points): 3.5 min on 4 vCPUs (Intel Xeon)."]}}